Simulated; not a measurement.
{"material": "amorphous Si₉₄Sr₆ oxynitride with 67% N", "nominal_atomic_percent": {"N": 39.69, "O": 19.55, "Si": 38.32, "Sr": 2.45}, "how_its_cells_were_made": "The learned potential PET-MAD-S 1.6 cooled 6 melts of about 101 atoms (starting temperature 3700 to 4300 K) at 82 to 95 K/ps, with its pressure corrected to DFT's, to 45% of their starting temperature, and then to 300 K in a few ps. VASP, in r²SCAN+rVV10 without spin, then relaxed each glass's atoms and volume at 0 K. Springs kept the hot anions from pairing. So fast a quench leaves more disorder than a real glass has, and the composition may really crystallise or unmix.", "cell": "Number 3 of 6. One cell's values scatter about the glass's.", "atoms_in_the_cell": {"N": 40, "O": 20, "Si": 39, "Sr": 2}, "structure": {"method": "A learned potential's quench, last relaxed in r²SCAN+rVV10 by our DFT code.", "cubic_cell_side_angstrom": 10.676, "positions_angstrom": {"N": [[2.24, 4.66, 5.67], [2.22, 6.84, 9.46], [1.12, 1.91, 0.71], [0.3, 8.84, 4.99], [3.82, 8.74, 3.45], [2.34, 10.6, 4.56], [4.31, 8.6, 8.87], [9.53, 2.48, 10.58], [6.9, 3.39, 0.42], [9.5, 10.65, 1.3], [0.09, 4.45, 1.93], [1.87, 9.47, 9.88], [8.26, 7.68, 4.44], [10.53, 8.61, 7.86], [10.51, 0.67, 3.86], [2.39, 7.6, 6.76], [1.27, 9.13, 2.46], [5.75, 8.8, 5.63], [3.93, 5.85, 7.57], [7.93, 6.95, 7.04], [6.44, 1.08, 1.87], [9.15, 1.43, 6.18], [4.96, 0.41, 4.26], [3.88, 0.77, 6.81], [6.55, 5.57, 5.07], [3.48, 0.55, 1.85], [0.52, 6.98, 0.59], [8.84, 2.42, 2.48], [1.31, 1.94, 5.95], [4.28, 2.51, 0.67], [0.65, 4.38, 9.9], [5.01, 10.23, 10.58], [7.86, 0.23, 3.88], [7.6, 3.7, 6.32], [6.7, 0.88, 6.29], [6.44, 2.85, 3.63], [8.38, 4.79, 3.65], [5.16, 5.1, 1.76], [10.2, 6.15, 8.65], [3.14, 1.01, 9.48]], "O": [[6.35, 5.19, 8.07], [2.46, 3.03, 7.93], [10.41, 3.3, 4.45], [4.61, 4.79, 9.91], [2.1, 6.42, 2.75], [7.59, 6.51, 1.95], [0.04, 3.83, 7.26], [4.91, 3.03, 8.03], [7.25, 8.85, 9.49], [3.98, 6.53, 4.87], [5.88, 7.23, 3.27], [3.15, 7.97, 1.04], [1.5, 10.16, 7.15], [5.74, 7.61, 0.48], [8.35, 9.45, 6.3], [10.36, 6.79, 6.07], [8.6, 4.24, 8.99], [7.6, 2.0, 8.63], [10.29, 6.73, 3.25], [10.43, 0.29, 9.37]], "Si": [[3.59, 10.46, 3.4], [8.15, 0.2, 5.57], [4.86, 4.66, 8.34], [0.89, 9.98, 3.83], [7.41, 8.19, 5.9], [0.59, 6.12, 2.11], [9.64, 3.8, 3.12], [7.74, 2.14, 7.0], [5.94, 6.56, 1.67], [8.07, 2.97, 9.86], [10.29, 0.96, 0.21], [7.16, 5.39, 6.71], [9.95, 7.53, 4.62], [10.49, 1.83, 5.15], [2.32, 0.59, 6.09], [3.01, 6.06, 6.14], [9.58, 7.19, 7.52], [2.78, 1.59, 0.54], [0.22, 3.39, 0.51], [5.26, 0.04, 5.93], [5.2, 3.98, 0.5], [7.22, 4.01, 4.66], [3.31, 7.31, 8.25], [7.21, 2.65, 1.97], [0.78, 6.07, 9.79], [1.55, 3.5, 6.66], [5.75, 8.77, 9.96], [6.37, 1.06, 3.6], [2.54, 8.07, 2.55], [9.18, 0.73, 2.77], [7.52, 6.33, 3.67], [0.97, 8.5, 6.52], [4.85, 7.86, 4.44], [5.01, 0.86, 1.03], [10.15, 4.46, 8.62], [0.68, 9.85, 8.69], [1.91, 7.97, 0.03], [3.67, 1.96, 8.14], [3.56, 10.01, 9.64]], "Sr": [[3.67, 4.31, 3.55], [8.73, 8.37, 0.61]]}}, "density": {"method": "The volume that VASP's r²SCAN+rVV10 gave after the learned potential's quench.", "known_error": "It was 4% from the measured density (root mean square) in 45 oxide glasses and dense films.", "g_per_cm3": 2.93}, "thermal_conductivity": {"method": "Calculated by the harmonic theory of Allen and Feldman, in r²SCAN+rVV10 without spin, by our plane-wave PAW DFT code. That relaxed the cell's atoms again at its volume, to 0.003 eV/Å, and found its force constants by perturbation theory, at 500 eV and Γ. They were interpolated to 4×4×4 wavevectors, with the long-ranged forces of the Born charges. A mode's diffusivity sums its couplings to the others by the heat flux, and we gave that sum's delta function a Gaussian's standard deviation of 1.7 meV, which is four spacings of the lower half of the modes. The modes have Bose–Einstein statistics, and the structure is frozen at every temperature. Anharmonicity, the long free paths of sound waves, any electrons' heat and a film's interfaces are left out.", "known_error": "It usually reads low, and it failed its check on films. For about 55 bulk oxide glasses at room temperature, it gave a median 0.8 of the measured value, and 0.65 to 1.1 for eight in ten. About a quarter of those were measured as diffusivities, which we multiplied by our own heat capacities. For 19 oxide and nitride films the median was 0.8 too, but that range was 0.5 to 1.6, and it predicted the changes between one laboratory's films no better than assuming none. In–Zn and In–Ga–Zn oxides read 0.45 to 0.75, and no oxide of Hf or Zr could be checked. Other temperatures are nearly unchecked, and the cold values can be much lower still, as Si₃N₄'s was at 100 K.", "at_300_k_w_per_m_k": 1.15, "along_x_y_and_z_at_300_k_w_per_m_k": [1.07, 1.23, 1.16], "by_temperature_w_per_m_k": {"100 K": 0.437, "150 K": 0.694, "200 K": 0.891, "250 K": 1.04, "300 K": 1.15, "400 K": 1.31, "500 K": 1.4, "600 K": 1.46}}, "dielectric_response": {"method": "Perturbation theory in r²SCAN+rVV10 by our DFT code, on a shifted 2×2×2 mesh, with the ions' part from the harmonic modes at Γ. One soft mode can dominate that part in a cell.", "known_error": "These weren't themselves checked against measurements. In 356 oxide cells both constants were a median 2% above those of a method in VASP, whose static constant erred by about 25% against measured oxides. That one was 1.6 to 1.8 times too high for five of nine films with much La or Zr, and only 0.4 to 0.6 of the four highest measured constants, those of Nb₂O₅, SrTa₂O₆, LaLuO₃ and a bismuth borate.", "electronic_dielectric_constant": 3.42, "static_dielectric_constant": 8.28, "mean_born_charges_e": {"N": -2.29, "O": -1.94, "Si": 3.21, "Sr": 2.56}}, "run_times": ["r²SCAN+rVV10 relaxation, perturbation theory with a field and Allen–Feldman sums in our DFT code (101 atoms): 367 s on 16 vCPUs (AMD EPYC)."]}